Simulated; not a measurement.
{"formula": "CaY4Se5", "space_group": "I4/m", "property": "Bader charges", "method": {"name": "r²SCAN, with Bader's analysis of the density", "program": "our DFT code", "known_error": "In our tests on over 100 crystals, our DFT code's and VASP's mean charges of an element differed by 0.01 e in the median, and by about 0.3 e at most, in perchlorates, where our DFT code's match a calculation with all the electrons."}, "notes": ["A Bader charge is not an oxidation state: in a salt it's usually smaller, and in an alloy it also counts how the atoms share the space.", "Our own script averages the atoms' charges, and gives any maximum of the density on a bond between two like atoms of a non-metal or metalloid to those atoms.", "Electrons between the atoms, as in an electride, count as an atom's unless the density has a maximum there."], "values": {"mean_charges_e": {"Ca": 1.41, "Y": 1.7, "Se": -1.65}, "mean_basin_volumes_Å3": {"Ca": 13.3, "Y": 16.3, "Se": 32.6}}, "structure": {"cell": {"a": 9.146, "c": 5.774}, "sites": [["Ca", "2a", 0, 0, 0], ["Y", "8h", 0.1998, 0.3984, 0], ["Se", "2b", 0, 0, 0.5], ["Se", "8h", 0.0989, 0.6996, 0]], "relaxed_in": "r²SCAN", "starting_structure": "a calculated one from the Alexandria database"}, "ground_state": {"method": "r²SCAN", "program": "our DFT code", "energy_above_hull_meV_per_atom": 12, "magnetic_order": "none"}, "notes_on_the_results": {"notes": ["The remaining notes are on the crystal's structure and ground state.", "Another structure of this formula, one built by analogy with a form of SmY₄Se₅, in space group R-3m, lies 9 meV per atom below the crystal."]}, "run_times": {"this_property": ["Our DFT code, r²SCAN single point with Bader charges (10 atoms, 360 k-points): 21 s on 4 vCPUs (AMD EPYC)."]}}